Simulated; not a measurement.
{"formula": "Sc2Ni2Sn", "space_group": "Immm", "property": "Mössbauer parameters", "of": {"nucleus": "119Sn"}, "method": {"name": "r²SCAN", "program": "dft", "known_error": "In our tests its isomer shifts missed 27 measured ones by 0.12 mm/s on average, and its splittings were typically a quarter off, and too large for tin(II)."}, "notes": ["The parameters are for atoms at rest. Velocities are for the γ ray of 23.87 keV. The splitting has the sign of eQVzz, for the excited level's tabulated quadrupole moment Q of −132 mb (Stone, IAEA, INDC(NDS)-0833, 2021).", "The isomer shift is against CaSnO₃ or SnO₂, from the density at the nucleus by a straight line that is fitted to the measured shifts of 27 sites. How well it ranks similar crystals hasn't been tested.", "Spin–orbit coupling is left out, which can move the gradients at and beside Sn. In our tests it moved some heavy elements' by next to nothing, and Bi's in Bi₂Se₃ by over half."], "structure": {"cell": {"a": 4.229, "b": 5.337, "c": 7.579}, "sites": [["Sc", "4i", 0, 0, 0.2965], ["Ni", "4g", 0, 0.2821, 0], ["Sn", "2b", 0, 0.5, 0.5]], "relaxed_in": "r²SCAN", "starting_structure": "a calculated one from the Alexandria database"}, "values": {"sites": {"Sn": {"isomer_shift_mm_per_s": 1.5, "quadrupole_splitting_mm_per_s": -0.81, "Vzz_1e21_V_per_m2": 9.56, "asymmetry": 0.4, "Vzz_axis": "along c"}}}, "ground_state": {"method": "r²SCAN", "program": "dft", "energy_above_hull_meV_per_atom": 34, "magnetic_order": "none"}, "notes_on_the_results": {"notes": ["By Löwdin's projections, Sn's valence shell holds 1.40 s and 3.53 p electrons, of which the p orbital along the axis of Vzz holds 1.17 electrons, and the two across it 1.18 each on average. These counts move charge from anions to cations, so they compare only between sites with like neighbours, and to about 0.03 electron. In our tests an imbalance of under 0.2 electron followed the gradient poorly. In a few test crystals an s electron was worth about +3.6 mm/s of shift, and a p electron −0.4.", "The remaining notes are on the crystal's structure and ground state.", "Another structure of this formula, a measured one (COD 1539766) in space group P4/mbm, lies 21 meV per atom below the crystal."]}, "run_times": {"this_property": ["r²SCAN single point with electric field gradients (5 atoms, 4,800 k-points): 38 s on 16 vCPUs (Intel Xeon).", "r²SCAN single point with electric field gradients (5 atoms, 2,304 k-points): 37 s on 4 vCPUs (Intel Xeon).", "r²SCAN single point (5 atoms, 1,152 k-points): 28 s on 4 vCPUs (Intel Xeon).", "Together these used 14 vCPU-minutes."]}}